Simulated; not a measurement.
{"formula": "AgSiP", "space_group": "R3m", "property": "piezoelectric response", "method": {"name": "r²SCAN, from the Berry phases and stresses of strained cells, the Born charges and the vibrations at Γ, at 0 K", "program": "dft", "known_error": "In our tests of r²SCAN on three crystals like wurtzite, d₃₃ was 2 to 20% from the measured one, and a soft crystal's coefficients, or those whose electrons' and atoms' parts largely cancel, can be much further off."}, "notes": ["The coefficients are the independent ones of one domain, in Voigt's notation, with x along a and y in the plane of a and b. e is for a held strain, and d for a free crystal. Both change sign in the inverted crystal."], "caution": "Some of these results are doubtful; see the notes after them.", "values": {"largest_longitudinal_e_C_per_m2": 0.25, "largest_longitudinal_d_pC_per_N": 3.2, "largest_shear_d_pC_per_N": 7.7, "size_of_hydrostatic_d_pC_per_N": 0.2, "largest_longitudinal_g_mV_m_per_N": 29.0, "largest_thickness_coupling_k2_percent": 0.2, "largest_shear_thickness_coupling_k2_percent": 0.5, "largest_clamped_film_e31f_C_per_m2": 0.24, "largest_harvesting_figure_GPa": 0.49, "e_C_per_m2": {"e15": -0.08, "e22": 0.07, "e31": -0.03, "e33": 0.25}, "d_pC_per_N": {"d15": -7.7, "d22": 0.5, "d31": -0.4, "d33": 1.0}, "elastic_constants_GPa": {"C11": 132, "C12": 25.3, "C13": 28.7, "C33": 267, "C44": 10.3, "C14": 1.9}}, "structure": {"cell": {"a": 3.481, "c": 17.728}, "sites": [["Ag", "3a", 0, 0, 0], ["Si", "3a", 0, 0, 0.1365], ["P", "3a", 0, 0, 0.8626]], "relaxed_in": "r²SCAN", "starting_structure": "a guess, made by putting other elements into another crystal's structure, and relaxing or resizing it with learned potentials"}, "ground_state": {"method": "r²SCAN", "program": "dft", "energy_above_hull_meV_per_atom": 57, "magnetic_order": "none"}, "notes_on_the_results": {"notes": ["The longitudinal e is largest in size along c, at +0.25 C/m². Of that, +0.25 comes from the electrons with the atoms held, and 0.00 from the atoms' shifts.", "A plate's most nearly longitudinal thickness vibration has a coupling k² of up to 0.2%, with the plate's normal along c. Along it, the static permittivity with the cell held is 11.4, and the stiffness against stretching is 267 GPa. A shear thickness vibration's k² is up to 0.5%, with the normal along (x, y, z) = (0.00, 1.00, 0.01). Its motion is along (x, y, z) = (0.00, 0.01, 1.00), with an e of 0.08 C/m² in size and a stiffness at zero field of 10.3 GPa. The static permittivity along that normal is 13.0.", "In a film that its substrate holds in the plane, the transverse coefficient e₃₁,f, which is the charge on its faces for a stretch in the plane, is up to 0.24 C/m² in size, with the film's normal along (x, y, z) = (0.00, −0.98, 0.20). With that normal, e₃₁,f is +0.24 C/m² for a stretch along (x, y, z) = (0.00, 0.20, 0.98), against +0.08 for one across that. Of the +0.24, +1.19 comes from the electrons with the atoms held, and −0.95 from the atoms' shifts, which follow the vibration at 473 cm⁻¹ (52% Si and 48% P, by kinetic energy). The harvesting figure e₃₁,f²/ε is up to 0.49 GPa, with the normal along (x, y, z) = (0.00, −0.98, 0.20), where the film's relative permittivity is 12.9.", "In size, the largest longitudinal d is 3.2 pC/N, along (x, y, z) = (0.00, −0.85, 0.52). The largest voltage coefficient g of a plate with electrodes on its faces, which is d over the free crystal's permittivity, both along its normal, is 29.0 mV m/N, along (x, y, z) = (0.00, −0.84, 0.54). The largest shear coefficient of any cut is 7.7 pC/N in size, with the field along a, and the shear in a plane that contains the field. The hydrostatic coefficient, which is the polarisation that an equal pressure on all sides gives, is 0.2 pC/N in size. For a field along the polar axis, in whichever sense gives the larger result, the least of the three principal strain coefficients is −0.4 pC/N. That is no further from zero than its error of 0.8 pC/N, so its sign isn't settled.", "A run warned that its k-mesh is coarse for the Berry phase, since the states at two neighbouring points overlap by only 0.75. So e and the figures that follow from it may be off, by an amount that we haven't tested.", "The remaining notes are on the crystal's structure and ground state.", "At its size, the gap in r²SCAN is typically 20 to 40% too narrow, by our tests, and can be under half the real one."]}, "run_times": {"this_property": ["r²SCAN DFPT Γ-point phonons, permittivity and Born charges with their ground state (3 atoms, 392 k-points, 2,646-point k-mesh for the density and further k-points of its own for the field's response): 2.6 min on 4 vCPUs (Intel Xeon).", "r²SCAN single point with Berry-phase polarisation, 5 runs (3 atoms, 10×10×10 k-mesh): 11 to 36 s each on 4 vCPUs (Intel Xeon), summing to 1.9 min.", "Together these used 18 vCPU-minutes."]}}